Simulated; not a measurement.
{"formula": "CuZn", "space_group": "Pm-3m", "property": "dilute substitutional solute", "of": {"solute": "Sn"}, "method": {"name": "r²SCAN supercell, relaxed in a fixed cell and corrected for its strain", "program": "dft", "known_error": "In pure non-magnetic metals, plain r²SCAN missed 22 measured heats of solution by 0.13 eV on average and up to 0.5, 32 changes of volume by 0.6 Å³ and up to 3.8, with transition metals' the worst, and 18 bindings with a vacancy by 0.07 eV and up to 0.2, and all three heats at saturation were 0.3 to 0.7 eV too high; no compound was checked."}, "notes": ["One atom of Sn took the place of one of Zn or Cu in a supercell of 64 atoms that repeats every 10.1 Å, and the atoms were relaxed in the fixed cell. Each of two unlike sites was calculated."], "caution": "Some of these results are doubtful; see the notes after them.", "values": {"replaces": "Zn", "heat_of_solution_from_its_element_eV": 0.72, "chemical_potential_of_the_replaced_atom_for_that_heat_from_its_element_eV": -0.18, "heat_of_solution_at_saturation_eV": 0.72, "change_of_volume_Å3_per_solute_atom": 9.5, "strongest_binding_with_a_neighbouring_vacancy_that_is_not_rare_at_that_chemical_potential_eV": 0.3, "that_vacancy_is_of": "Cu"}, "structure": {"cell": {"a": 2.919}, "sites": [["Cu", "1a", 0, 0, 0], ["Zn", "1b", 0.5, 0.5, 0.5]], "relaxed_in": "r²SCAN", "starting_structure": "a measured one from the Crystallography Open Database"}, "ground_state": {"method": "r²SCAN", "program": "dft", "energy_above_hull_meV_per_atom": 2, "magnetic_order": "none"}, "notes_on_the_results": {"notes": ["Its heat of solution on Zn is 0.72 eV, counted from grey Sn (space group Fd-3m). That is for the growth of the host that favours the solute most, with a chemical potential, counted from the element at 0 K, of −0.18 eV for Zn, in equilibrium with solid Cu₅Zn₈ from the Materials Project and solid Cu₃Zn (structure by analogy). The heat would be 1.56 eV on Cu, in the growth that favours each. None of the compounds of Sn that were calculated would form first in that growth, so the heat at saturation is the same. The higher the heat at saturation, the less dissolves. r²SCAN puts grey tin about 0.1 eV too low beside the metal, which raises a heat that is counted from it.", "With the Sn on Zn, relaxing moves the nearest atoms: 8 Cu by 0.09 Å outwards; 6 Zn by 0.03 Å outwards. The Sn stays on the site, and as nearest neighbours has 8 Cu at 2.61 Å and 6 Zn at 2.95 Å. By the cell's stress and the host's bulk modulus, each atom of Sn would swell the crystal by 9.5 Å³, or 76% of a mean atom's volume. For the fixed cell's strain, 0.03 eV has been taken off its energy there. For a large misfit, larger cells changed the heats by up to 0.2 eV in our three tests, and may change them by more. This state has no moments, and no run started with one on the solute.", "On Cu the Sn would change the volume by +13.7 Å³, and has 8 Zn at 2.68 Å and 6 Cu at 2.91 Å.", "Its binding energy with a vacancy of Cu at 2.53 Å is 0.30 eV, so they attract. There the Sn, which is on Zn, moves 0.16 Å towards the empty site. With other neighbours it is 0.26 eV for Zn at 2.92 Å. Each is counted from the solute and the vacancy in cells of their own, with every cell corrected for its strain. A lone vacancy takes 0.34 eV on Cu and 1.03 eV on Zn, in the growth for which the heat of solution is given. A kind that takes over 0.3 eV more than the cheapest is rare, and its binding doesn't count.", "No site between the atoms was calculated. Each cell was relaxed again after the Sn, or a lone vacancy's neighbour, had been pushed 0.3 Å off its place, so that no symmetry could hold it. That gained no more than 0.02 eV. A lower form may still have been missed. Zero-point motion and the entropy of vibrations are left out.", "The remaining notes are on the crystal's structure and ground state.", "Learned potentials relaxed some other structures of this formula and put them higher, and DFT didn't calculate them, so one may still be lower."]}, "run_times": {"this_property": ["Choice of a supercell: 2 s on 16 vCPUs (Intel Xeon).", "r²SCAN single point, 3 runs (2 atoms, 6,912 k-points): 4 to 6 s each on 4 vCPUs (AMD EPYC), summing to 14 s.", "r²SCAN single point, 12 runs: from 16 s (63 atoms, 3×3×3 k-mesh, spin-polarised) to 1.7 min (63 atoms, 6×6×6 k-mesh) on 16 vCPUs, summing to 8.7 min.", "r²SCAN relaxation in a fixed cell, 18 runs (3×3×3 k-mesh): from 14 s (64 atoms, 4 steps) to 1.9 min (63 atoms, 4 steps) on 16 vCPUs, summing to 15 min.", "Together these used 6.3 vCPU-hours.", "Its runs, timed or not, include those on the perfect crystal, but not any shared ones behind its elements' energies and its competing phases."]}}